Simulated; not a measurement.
{"formula": "La6AuIn", "space_group": "I4/mmm", "property": "orbital make-up of the electronic states", "method": {"name": "r²SCAN, with Löwdin's projections of the states", "program": "our DFT code", "known_error": "In our tests on 61 crystals, our DFT code and VASP agreed within 0.05 eV on a centre and 1 point on a share nine times in ten, but another choice of orbitals often changes a share by 10 to 60% of itself, and typically moves a centre by 0.1 eV, or by 0.3 for an early metal's d and 0.7 for a metal's p."}, "notes": ["Our DFT code projects the states on free atoms' orbitals, made orthogonal by Löwdin's method, and our own script averages over energy, so counts and shares are approximate.", "A shell's centre is the mean energy of the middle 80% of its filled states, over all its element's atoms, and its marks are the means around their 10% and 90% points. Its count includes its share of the bonds, so a formally empty shell has one too.", "Energies are from the Fermi level, and states are counted down to −12 eV, or −17 for La 5d, In 5s and In 5p. A shell may have gaps between its marks, so its centre is a mean and needn't be a level. Weight in a distant band can pull a mark far out, and the centre too.", "Densities of states are of both spins, and are converged to about 5%, except beside narrow peaks and in dips. Those at the Fermi level are averaged over about 0.1 eV, so beside a steep edge they take in its tail.", "The rest of the states lies in shells that aren't named, such as most elements' outer s, or in no orbital, as between the atoms. Most metals' empty p shells aren't projected on, so their neighbours' counts and shares take in part of that weight.", "The d shell of La is wide enough to take in part of the neighbours' states, so its weight in the filled states and at the Fermi level can be too high.", "The f shell of La is empty in the free atom, so its count is mixed in from other states, and its weight in the filled states and at the Fermi level depends much on the projection.", "These states are calculated without spin–orbit coupling, which would split Au 5d and In 5p."], "structure": {"cell": {"a": 5.636, "c": 16.264}, "sites": [["La", "4e", 0, 0, 0.277], ["La", "8g", 0, 0.5, 0.1091], ["Au", "2a", 0, 0, 0], ["In", "2b", 0, 0, 0.5]], "relaxed_in": "r²SCAN", "starting_structure": "a calculated one from the Alexandria database"}, "values": {"filled_shells": {"La 5d": {"electrons_per_atom": 2.3, "centre_eV": -1.12, "lower_mark_eV": -3.6, "upper_mark_eV": -0.3}, "La 4f": {"electrons_per_atom": 0.1, "centre_eV": -0.79, "lower_mark_eV": -3.0, "upper_mark_eV": -0.1}, "Au 5d": {"electrons_per_atom": 9.6, "centre_eV": -4.49, "lower_mark_eV": -4.6, "upper_mark_eV": -4.2}, "In 5s": {"electrons_per_atom": 1.1, "centre_eV": -5.57, "lower_mark_eV": -5.9, "upper_mark_eV": -4.0}, "In 5p": {"electrons_per_atom": 2.0, "centre_eV": -1.49, "lower_mark_eV": -3.0, "upper_mark_eV": -0.5}}, "states_at_the_fermi_level_per_eV_per_atom": 1.03, "mean_states_per_eV_per_atom_in_ranges_from_the_fermi_level": {"−1.5 to 0 eV": 1.11, "−0.3 to 0 eV": 0.86, "0 to 0.3 eV": 0.85, "0 to 1.5 eV": 1.49}, "shares_at_the_fermi_level_percent": {"La 5d": 74, "La 4f": 8, "In 5p": 6, "Au 5d": 2, "the rest": 10}, "states_at_the_fermi_level_per_eV_per_atom_of_its_element": {"La 5d": 1.01, "La 4f": 0.11, "Au 5d": 0.14, "In 5s": 0.038, "In 5p": 0.51}}, "ground_state": {"method": "r²SCAN", "program": "our DFT code", "energy_above_hull_meV_per_atom": 90, "magnetic_order": "none"}, "notes_on_the_results": {"notes": ["Within 1.5 eV of the Fermi level the density of states, per eV and atom and averaged over about 0.1 eV, is highest (2.51) at the upper end of that range. Within 1.5 eV of the Fermi level it is lowest (0.75) at −0.25 eV."]}, "run_times": {"this_property": ["Our DFT code, r²SCAN single point with density of states (8 atoms, 7×7×7 k-mesh, 13×13×13 k-mesh for the density of states): 27 s on 16 vCPUs (AMD EPYC)."]}}